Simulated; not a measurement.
{"formula": "Bi12NiO20", "space_group": "C2", "property": "band gap", "method": {"name": "HSE06, without phonons or spin–orbit coupling", "program": "dft", "known_error": "In our tests on 44 magnetic insulators of 3d metals, HSE06 missed the measured gap, mostly an edge of absorption, by 0.7 eV on average, and was usually too wide."}, "notes": ["Those differ slightly, which adds to the error of any difference between the runs, and can by itself fail a check.", "Spin–orbit coupling, which is left out, may narrow or close this gap.", "In our tests on 266 insulators with bismuth, it took 0.45 eV off the gap in the median, and up to 1.7.", "HSE06 can hold up moments and open a false gap in a compound that is really a metal, as many with one d electron or a mixed valence are.", "HSE06 with spin–orbit coupling isn't set up here for magnets.", "Coordinates of k are in the reciprocal axes of the conventional cell.", "The remaining notes are on the crystal's structure and ground state.", "The ground state's band edges weren't searched for again with spin–orbit coupling, so its gap with that may be too wide. The ground state's two gaps alone don't show whether spin–orbit coupling has inverted the bands.", "r²SCAN+U can choose the wrong magnetic order, or give one to a crystal that really has none."], "structure": {"cell": {"a": 14.282, "b": 10.22, "c": 10.158, "beta": 134.62}, "sites": [["Bi", "4c", 0.0104, 0, 0.8365], ["Bi", "4c", 0.0189, 0.3633, 0.1971], ["Bi", "4c", 0.1706, 0.6741, 0.4876], ["Bi", "4c", 0.1824, 0.0138, 0.6674], ["Bi", "4c", 0.1819, 0.7061, 0.865], ["Bi", "4c", 0.1832, 0.368, 0.6988], ["Ni", "2a", 0, 0.6914, 0], ["O", "4c", 0.0114, 0.4369, 0.6442], ["O", "4c", 0.0141, 0.9421, 0.3821], ["O", "4c", 0.0966, 0.7984, 0.208], ["O", "4c", 0.1148, 0.5979, 0.0163], ["O", "4c", 0.1274, 0.1827, 0.8802], ["O", "4c", 0.1387, 0.2063, 0.3913], ["O", "4c", 0.1944, 0.8885, 0.9982], ["O", "4c", 0.1949, 0.4978, 0.3896], ["O", "4c", 0.2494, 0.3245, 0.2374], ["O", "4c", 0.2486, 0.5584, 0.7356]], "relaxed_in": "r²SCAN+U (U = 2.4 eV on Ni)", "starting_structure": "a calculated one from the Alexandria database"}, "values": {"band_gap_eV": 0.57, "gap_type": "direct", "valence_top_at": "Γ", "conduction_bottom_at": "Γ", "least_direct_gap_eV": 0.57, "band_gap_with_spin_orbit_eV": null, "sizes_of_the_largest_moments_within_atomic_spheres_μB": {"Ni": 2.01, "O": 0.49}}, "ground_state": {"method": "r²SCAN+U", "program": "dft", "energy_above_hull_meV_per_atom": 45, "band_gap_eV": 0.07, "band_gap_with_spin_orbit_eV": 0.1, "magnetic_order": "ferromagnetic"}, "notes_on_the_results": {"notes": ["Both edges belong to the minority spin.", "The conduction bands are as low at a point near k = (0.15, 0, −0.27), to within 0.01 eV.", "The remaining notes are on the crystal's structure and ground state.", "The crystal's relaxation began in space group I23 with 33 atoms in the primitive cell, and didn't keep that symmetry."]}, "run_times": {"this_property": ["HSE06 single point with band energies, 2 runs (33 atoms, 16 k-points, spin-polarised): 2.4 min (bands at 4 k-points) and 2.5 min (bands at 5 k-points) on 32 vCPUs (AMD EPYC).", "PBEsol+U single point, 4 runs (33 atoms, 4 k-points, spin-polarised): 20 to 33 s each on 4 vCPUs, summing to 98 s.", "PBEsol+U search for the lowest filling of the orbitals (33 atoms, 4 k-points, spin-polarised, light settings): 37 s on 4 vCPUs (AMD EPYC).", "HSE06 single point with band energies (33 atoms, 16 k-points, bands at 4 k-points, spin-polarised): 6.7 min on 32 vCPUs (AMD EPYC).", "Together these used 6.3 vCPU-hours."]}}